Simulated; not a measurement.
{"formula": "Rb3Y3USe8", "space_group": "R-3m", "property": "relaxed structure and formation energy", "method": {"name": "r²SCAN+rVV10", "program": "dft", "known_error": "On compounds of Pa to Cm in our tests, with or without rVV10, it missed over 50 measured formation enthalpies by 0.07 to 0.08 eV per atom and 147 volumes by 2.2% on average. Its competing phases and elements may have used any of our builds. Put on one zero, their energies agreed within 0.13 meV per atom in nine of ten, but about one magnetic run in fifty ended in another state."}, "notes": ["A learned potential took the relaxation's first steps, and DFT finished it. No distortion of lower symmetry was looked for, except any that an order of spins or orbitals brings, so the crystal may be unstable against one.", "In our tests the cohesive energies of 22 transition metals missed by 0.4 eV per atom on average, and a compound carries its elements' errors in proportion.", "In our tests the cohesive energies of Th to Cm missed by up to 1 eV per atom.", "A label such as Se1 counts that element's sites, in the structure's order.", "The formation energy is relative to bcc Rb, hcp Y (ferromagnetic in r²SCAN+rVV10, unlike the real metal; the moments lower that metal by about 40 meV per Y atom), α-U and trigonal Se.", "A partly filled 5f shell has several states in r²SCAN, and a calculation can end in one that is up to 0.1 eV per atom above the lowest, with another gap and another ranking of the magnetic orders.", "The moments on uranium are the spins alone, without the orbital moment, which opposes the spin and is usually as large or larger. The real moments on uranium, and their order, may be quite different, or they may vanish.", "Uranium has no stable isotope, so this crystal is radioactive.", "r²SCAN+rVV10 can choose the wrong magnetic order, or give one to a crystal that really has none."], "caution": "Some of these results are doubtful; see the notes after them.", "values": {"formation_energy_eV_per_atom": -1.936, "cohesive_energy_eV_per_atom": 4.81, "band_gap_eV": 0.79, "gap_is_direct": false, "least_direct_gap_eV": 0.92, "density_g_per_cm3": 4.8, "volume_Å3_per_atom": 32.12, "magnetic_order": "ferromagnetic", "kind_of_order_is_decided_in_this_method": false, "net_moment_μB_per_formula_unit": 2.0, "dimensions_of_bonding": 3, "is_polar": false, "nearest_neighbours_Å": {"U–Se": 2.86, "Y–Se": 2.87, "Rb–Se": 3.42}, "neighbours": {"Rb": "6 Se (2 at 3.42 and 4 at 3.43 Å)", "Y": "6 Se at 2.87 Å [YSe₆ octahedron, angles 86 to 94°]", "U": "6 Se at 2.86 Å [USe₆ octahedron, angles 87 to 93°]", "Se1": "3 Y at 2.87 Å and 3 Rb at 3.42 Å", "Se2": "1 U at 2.86 Å, 2 Y at 2.87 Å and 2 Rb at 3.43 Å"}}, "structure": {"cell": {"a": 8.342, "c": 23.988}, "sites": [["Rb", "9d", 0.5, 0, 0.5], ["Y", "9e", 0.5, 0, 0], ["U", "3a", 0, 0, 0], ["Se", "6c", 0, 0, 0.2679], ["Se", "18h", 0.1659, 0.8341, 0.0649]], "relaxed_in": "r²SCAN+rVV10", "before_relaxation": {"source": "a calculated one from the Alexandria database", "space_group": "R-3m", "cell": {"a": 8.404, "c": 24.424}, "sites": [["Rb", "9d", 0.5, 0, 0.5], ["Y", "9e", 0.5, 0, 0], ["U", "3a", 0, 0, 0], ["Se", "6c", 0, 0, 0.2684], ["Se", "18h", 0.1648, 0.8352, 0.0637]]}}, "notes_on_the_results": {"notes": ["Another state ties with parallel spins, which are shown by convention.", "Through its 6 Se, Y shares edges with 4 Y and 2 U. Through its 6 Se, U shares edges with 6 Y. That count leaves out Rb.", "No energy above the hull was calculated in this method.", "The magnetic order is undecided, since the lowest states are too close to rank with confidence. The spins lie 8.3 Å or more apart and hardly couple, so they would be paramagnetic at all but the lowest temperatures.", "The gap depends on the order: in r²SCAN+rVV10 and on the same k-points, another state, with opposed spins and no net moment, has a gap that is 0.14 eV wider.", "An order of the f orbitals strains the crystal by up to 0.2%, which is averaged out in the structure that is given.", "The band gap is indirect, from Γ to a point near k = (0.29, 0.42, 0.48). Both edges of the gap belong to the majority spin. The least direct gap within one spin lies at a point near k = (0.28, 0.27, 1.46). r²SCAN puts the filled 5f levels of uranium too high and the empty ones too low, so the real gap may be much wider than r²SCAN's. Here k is in the reciprocal axes of the conventional cell.", "The f electrons can settle in several states here, and a plain start needn't reach the lowest. So after a first relaxation and search of the magnetic orders, the DFT code searched for it, on coarse settings and with no symmetry imposed. The r²SCAN+rVV10 structure and order were then found again, starting from that search's orbitals, which have less symmetry than the structure that is given, as the final ones may. A lower state may still exist, as in a larger cell. Each search of the orbitals was also tried with a negligible U, of 10⁻⁶ eV, which can change where it ends. The crystal isn't compared with competing phases, since their orbitals weren't searched in that way. The ground state wasn't run with spin–orbit coupling."]}, "run_times": {"relaxation_and_ground_state": ["The learned potential PET-OMat, first guess at the structure, which DFT may not use (15 atoms): 8 s on 4 vCPUs (Intel Xeon).", "r²SCAN+rVV10 single point, 14 runs: from 55 s (15 atoms, 48 k-points, light settings) to 40 min (15 atoms, 96 k-points, spin-polarised) on 4 vCPUs (Intel Xeon), summing to 2.2 h.", "r²SCAN+rVV10 single point, 11 runs (spin-polarised): from 20 s (15 atoms, 50 k-points, light settings) to 15 min (30 atoms, 24 k-points) on 16 vCPUs, summing to 45 min.", "r²SCAN+rVV10 relaxation, 7 runs (spin-polarised): from 4.9 min (15 atoms, 108 k-points, 6 steps) to 16 min (30 atoms, 40 k-points, 2 steps) on 16 vCPUs (Intel Xeon), summing to 67 min.", "r²SCAN+rVV10 relaxation, 2 runs (30 atoms, spin-polarised): 14 min (24 k-points, 4 steps) and 19 min (18 k-points, 7 steps) on 32 vCPUs (Intel Xeon).", "r²SCAN+rVV10 single point (15 atoms, 100 k-points, light settings): 19 s on 4 vCPUs (Intel Xeon).", "r²SCAN+rVV10 single point, 10 runs (spin-polarised): from 16 s (30 atoms, 24 k-points, light settings) to 2.6 min (30 atoms, 48 k-points) on 16 vCPUs, summing to 9.2 min.", "r²SCAN+rVV10 relaxation, with its SCF unconverged, 2 runs (30 atoms, spin-polarised): 6.5 min (18 k-points) and 6.8 min (24 k-points) on 16 vCPUs (Intel Xeon).", "r²SCAN+rVV10 search for the lowest filling of the orbitals, 5 runs (spin-polarised, light settings): from 63 s (15 atoms, 6 k-points) to 18 min (30 atoms, 4 k-points) on 4 vCPUs (Intel Xeon), summing to 36 min.", "r²SCAN+rVV10 search for the lowest filling of the orbitals, with its SCF unconverged (30 atoms, 4 k-points, spin-polarised, light settings): 13 min on 4 vCPUs (Intel Xeon).", "r²SCAN+rVV10 single point with band energies (15 atoms, 80 k-points, bands at 197 k-points, spin-polarised): 8.9 min on 16 vCPUs (Intel Xeon).", "r²SCAN+rVV10 single point with band energies (15 atoms, 80 k-points, bands at 23 k-points, spin-polarised): 18 min on 4 vCPUs (Intel Xeon).", "Together these used 69 vCPU-hours."]}}